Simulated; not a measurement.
{"formula": "Ac2Au4ZnSi3", "space_group": "P-4m2", "property": "Bader charges", "method": {"name": "r²SCAN, with Bader's analysis of the density", "program": "our DFT code", "known_error": "In our tests on over 100 crystals, our DFT code's and VASP's mean charges of an element differed by 0.01 e in the median, and by about 0.3 e at most, in perchlorates, where our DFT code's match a calculation with all the electrons."}, "notes": ["Sites are numbered by element in the order of the structure's list, and are given only where an element's atoms differ by 0.05 e or more.", "A Bader charge is not an oxidation state: in a salt it's usually smaller, and in an alloy it also counts how the atoms share the space.", "Our own script averages the atoms' charges, and gives any maximum of the density on a bond between two like atoms of a non-metal or metalloid to those atoms.", "Electrons between the atoms, as in an electride, count as an atom's unless the density has a maximum there.", "The values leave out spin–orbit coupling."], "values": {"mean_charges_e": {"Ac": 1.79, "Au": -1.11, "Zn": 0.29, "Si": 0.18}, "charges_of_unlike_sites_e": {"Au1": -0.92, "Au2": -0.9, "Au3": -1.3}, "mean_basin_volumes_Å3": {"Ac": 24.0, "Au": 24.0, "Zn": 14.4, "Si": 16.5}}, "structure": {"cell": {"a": 4.466, "c": 10.424}, "sites": [["Ac", "2g", 0, 0.5, 0.2481], ["Au", "1a", 0, 0, 0], ["Au", "1b", 0.5, 0.5, 0], ["Au", "2g", 0, 0.5, 0.6274], ["Zn", "1c", 0.5, 0.5, 0.5], ["Si", "1d", 0, 0, 0.5], ["Si", "2g", 0, 0.5, 0.8694]], "relaxed_in": "r²SCAN", "starting_structure": "a calculated one from the Alexandria database"}, "ground_state": {"method": "r²SCAN", "program": "our DFT code", "energy_above_hull_meV_per_atom": 0, "magnetic_order": "none"}, "run_times": {"this_property": ["Our DFT code, r²SCAN single point with Bader charges (10 atoms, 432 k-points): 83 s on 4 vCPUs (Intel Xeon)."]}}